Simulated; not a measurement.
{"material": "LaAl₀.₇₅Sc₀.₂₅O₃/BaZr₀.₂₅Ti₀.₇₅O₃ on DyScO₃(001)", "family": "junctions of perovskite oxides", "design": {"substrate": "DyScO3", "face": "001", "first": "LaAl0.75Sc0.25O3", "second": "BaZr0.25Ti0.75O3"}, "junction": "LaAl₀.₇₅Sc₀.₂₅O₃/BaZr₀.₂₅Ti₀.₇₅O₃ on DyScO₃(001)", "structure": "perovskite", "substrate": "DyScO₃", "face": "(001)", "method": {"program": "dft", "version": "0.2.0 for most permittivities and relaxations of superlattices", "settings": "PAW at 520 eV. Each layer is relaxed in r²SCAN as a strained bulk crystal. Its band edges are those of a dielectric-dependent hybrid, which is PBE0 with its share of exact exchange set once to the inverse of the layer's electronic permittivity in r²SCAN. r²SCAN adds the shifts from a finer k-mesh and from spin–orbit coupling. The potentials at the atoms of an r²SCAN superlattice line up the two layers, whose middles are held while the interfaces relax, and the barriers are the mean of its two interfaces'."}, "check_against_measurements": {"summary": "The barrier for holes was compared with five measured junctions (Schafranek et al., 2011; Treske et al., 2015; Baniecki et al., 2017; Kim et al., 2019; Hoffmann et al., 2026), which are too few for a verdict. Two of the five are photoemission values that their authors think 0.3 and 0.4 eV too small, and two more junctions were left out since laboratories disagree. Its mean error was 0.58 eV in a value, more than the measured values' mean size of 0.34 eV, and 0.43 eV in a change between two junctions, which beats predicting no change (0.73 eV) only through one of the five. Two barriers calculated as 1.1 eV were measured as 0.16 and 0.30 eV, and one calculated as −0.54 eV as 0.15 eV. HSE06, which hadn't been chosen beforehand, did better on the same five, with 0.37 eV in a value and 0.16 eV in a change. The barrier for electrons did worse than predicting no change, with a mean error of 1.2 eV on six junctions, whose values were derived from valence offsets and gaps, or from tunnelling fits that their authors call underestimates (Kim et al., 2017 and 2019; Cho et al., 2021). Alloys and the gaps are unchecked.", "properties": {"barrier for holes": {"bar": "missed, with too few cases, an error in a change of 0.43 eV, against a bar of 0.35 and 0.73 for predicting no change, and an error in a value of 0.58 eV, against a bar of 0.17", "least_change_taken_as_resolved": "0.75 eV"}}, "failed": {"barrier for electrons": "an error in a change of 0.83 eV, against a bar of 0.13 and 0.27 for predicting no change"}}, "warnings": "An alloy is one small ordered cell, the interfaces are undoped, and the atoms don't vibrate. Whether a layer could be grown, or would relax its strain, separate or take another structure, is untested. Each bulk layer keeps a centre of inversion, so a ferroelectric is calculated unpolarised. The superlattice's free planes can polarise. In five junctions with a titanate, barring their moves in the plane changed the r²SCAN line-up by up to 0.05 eV. Relaxed in the DFT code's r²SCAN, eleven alloys' lattice constants lay from 0.1% below to 0.8% above the interpolated ones, so an alloy's strains can be out by that much. Two B cations in equal amounts are in rock-salt order, whose gap may be far from a random alloy's. The layers share an AO plane at one interface and a BO₂ plane at the other, and the barriers are the mean of the two. Those planes leave no charge even where the cations' valences differ, so any electron gas is left out.", "definitions": "The barrier for electrons is the second layer's conduction edge less the first's, and that for holes is the first's valence edge less the second's. Of the four methods, the last is the result, and the only one that the check against measurements speaks of. The substrate only sets the lattice in the plane. Strain is positive under tension, against a lattice that in an alloy is interpolated linearly between calculated ones.", "barriers_from_the_first_layer_into_the_second_eV": {"r²SCAN": {"electrons": -2.457, "holes": 0.252}, "HSE06": {"electrons": -2.392, "holes": 0.238}, "dielectric-dependent hybrid": {"electrons": -2.543, "holes": -0.013}, "that hybrid with spin–orbit coupling": {"electrons": -2.549, "holes": -0.012}}, "calculated_alignment": "between straddling and staggered, as one barrier is under 0.1 eV", "layers": [{"material": "LaAl₀.₇₅Sc₀.₂₅O₃", "is_an_ordered_model_of_an_alloy": true, "strains_along_the_cell_vectors_in_the_plane_percent": [2.05, 2.05], "principal_strains_in_the_plane_percent": [2.05, 2.05], "strain_along_the_growth_percent": -1.26, "mean_bonds_A": {"Al–O": 1.938, "Sc–O": 2.071}, "mean_B_O_B_angles_degrees": {"in the plane": 162.9, "across the plane": 161.2}, "electronic_permittivity_r2scan": 4.47, "share_of_exact_exchange": 0.224, "orbitals_of_the_edges_r2scan": {"valence": {"O 2p": 0.934, "La 5p": 0.008, "La 5d": 0.041, "La 4f": 0.011}, "conduction": {"O 2s": 0.038, "O 2p": 0.054, "Sc 3d": 0.005, "La 5d": 0.678, "La 4f": 0.223}}, "gap_eV": {"r²SCAN": 4.506, "HSE06": 5.528, "dielectric-dependent hybrid": 6.044, "that hybrid with spin–orbit coupling": 6.047}, "structure_before_relaxing_A": {"symbols": ["O", "O", "O", "O", "O", "O", "O", "O", "O", "O", "O", "O", "Al", "Al", "Al", "Sc", "La", "La", "La", "La"], "cell": [[5.567, 0.0, 0.0], [0.0, 5.567, 0.0], [0.0, 0.0, 7.621493]], "positions": [[1.252575, 1.530925, -0.190526], [4.036075, 1.252575, 0.190526], [1.530925, 4.314425, -0.190526], [4.314425, 4.036075, 0.190526], [0.278367, 0.0, 1.905373], [2.505133, 2.7835, 1.905373], [1.252575, 1.530925, 4.001272], [4.036075, 1.252575, 3.620221], [1.530925, 4.314425, 4.001272], [4.314425, 4.036075, 3.620221], [-0.278367, 0.0, 5.71612], [3.061867, 2.7835, 5.71612], [0.0, 0.0, 0.0], [2.7835, 2.7835, 0.0], [0.0, 0.0, 3.810746], [2.7835, 2.7835, 3.810746], [2.7835, 0.0, 1.905373], [0.0, 2.7835, 1.905373], [2.7835, 0.0, 5.71612], [0.0, 2.7835, 5.71612]]}, "structure_after_relaxing_A": {"symbols": ["O", "O", "O", "O", "O", "O", "O", "O", "O", "O", "O", "O", "Al", "Al", "Al", "Sc", "La", "La", "La", "La"], "cell": [[5.567, 0.0, 0.0], [0.0, 5.567, 0.0], [0.011258, 0.049651, 7.618015]], "positions": [[1.437636, 1.395034, 7.384905], [4.222104, 1.42471, 0.196059], [1.356154, 4.191941, 7.421957], [4.140621, 4.221617, 0.233111], [0.316857, 0.067501, 1.87756], [2.477594, 2.778677, 1.799079], [1.118058, 1.574471, 4.026623], [4.030178, 1.139513, 3.608223], [1.548079, 4.477137, 4.009793], [4.460199, 4.042179, 3.591392], [5.261401, -0.017851, 5.740455], [3.100664, 2.837974, 5.818936], [-0.0, -0.0, -0.0], [2.7835, 2.7835, -0.0], [0.005629, 0.024825, 3.809008], [2.789129, 2.808325, 3.809008], [2.779831, -0.021085, 1.856289], [0.007387, 2.733437, 1.856685], [2.798427, 0.070735, 5.761726], [0.003871, 2.883213, 5.761331]]}}, {"material": "BaZr₀.₂₅Ti₀.₇₅O₃", "is_an_ordered_model_of_an_alloy": true, "strains_along_the_cell_vectors_in_the_plane_percent": [-2.73, -2.73], "principal_strains_in_the_plane_percent": [-2.73, -2.73], "strain_along_the_growth_percent": 2.02, "mean_bonds_A": {"Zr–O": 2.069, "Ti–O": 1.977}, "mean_B_O_B_angles_degrees": {"in the plane": 180.0, "across the plane": 180.0}, "electronic_permittivity_r2scan": 5.52, "share_of_exact_exchange": 0.181, "orbitals_of_the_edges_r2scan": {"valence": {"O 2p": 1.0}, "conduction": {"Ti 3d": 0.997}}, "gap_eV": {"r²SCAN": 2.3, "HSE06": 3.374, "dielectric-dependent hybrid": 3.488, "that hybrid with spin–orbit coupling": 3.487}, "structure_before_relaxing_A": {"symbols": ["O", "O", "O", "O", "O", "O", "O", "O", "O", "O", "O", "O", "Zr", "Ti", "Ti", "Ti", "Ba", "Ba", "Ba", "Ba"], "cell": [[5.567, 0.0, 0.0], [0.0, 5.567, 0.0], [0.0, 0.0, 8.229334]], "positions": [[1.252575, 1.530925, -0.205722], [4.036075, 1.252575, 0.205722], [1.530925, 4.314425, -0.205722], [4.314425, 4.036075, 0.205722], [0.278366, 0.0, 2.057334], [2.505134, 2.7835, 2.057334], [1.252575, 1.530925, 4.320389], [4.036075, 1.252575, 3.908945], [1.530925, 4.314425, 4.320389], [4.314425, 4.036075, 3.908945], [-0.278366, 0.0, 6.172001], [3.061866, 2.7835, 6.172001], [0.0, 0.0, 0.0], [2.7835, 2.7835, 0.0], [0.0, 0.0, 4.114667], [2.7835, 2.7835, 4.114667], [2.7835, 0.0, 2.057334], [0.0, 2.7835, 2.057334], [2.7835, 0.0, 6.172001], [0.0, 2.7835, 6.172001]]}, "structure_after_relaxing_A": {"symbols": ["O", "O", "O", "O", "O", "O", "O", "O", "O", "O", "O", "O", "Zr", "Ti", "Ti", "Ti", "Ba", "Ba", "Ba", "Ba"], "cell": [[5.567, 0.0, 0.0], [0.0, 5.567, 0.0], [-3.2e-05, 0.000107, 8.257731]], "positions": [[1.438701, 1.440216, 8.257685], [4.12688, 1.438722, 1.5e-05], [1.440088, 4.128385, 8.257716], [4.128267, 4.12689, 4.7e-05], [3.6e-05, 9.9e-05, 2.137028], [2.783424, 2.783574, 2.103875], [1.391297, 1.391119, 4.128897], [4.175928, 1.391379, 4.128858], [1.39104, 4.175727, 4.128873], [4.175671, 4.175987, 4.128834], [5.566933, 8e-06, 6.120703], [2.783544, 2.783533, 6.153857], [0.0, 0.0, -0.0], [2.7835, 2.7835, -0.0], [-1.6e-05, 5.3e-05, 4.128866], [2.783484, 2.783553, 4.128866], [2.7835, 6.5e-05, 2.11054], [-3.7e-05, 2.783569, 2.110525], [2.783469, 4.2e-05, 6.147192], [5e-06, 2.783537, 6.147206]]}}], "superlattice": {"thicknesses_A": {"BaZr₀.₂₅Ti₀.₇₅O₃": 22.7, "LaAl₀.₇₅Sc₀.₂₅O₃": 24.8}, "atoms_held": [1, 3, 6, 8, 11, 14, 17, 20, 23, 26, 29, 31, 34, 36, 39, 42, 45, 48, 51, 53, 56, 59, 63, 66, 70, 73, 76, 79, 82, 85, 89, 92, 95, 98, 102, 105, 108, 111, 115, 118], "structure_before_relaxing_A": {"symbols": ["O", "O", "O", "O", "O", "O", "O", "O", "O", "O", "O", "O", "O", "O", "O", "O", "O", "O", "O", "O", "O", "O", "O", "O", "O", "O", "O", "O", "O", "O", "O", "O", "O", "Zr", "Zr", "Zr", "Ti", "Ti", "Ti", "Ti", "Ti", "Ti", "Ti", "Ti", "Ba", "Ba", "Ba", "Ba", "Ba", "Ba", "Ba", "Ba", "Ba", "Ba", "Ba", "O", "O", "O", "O", "O", "O", "O", "O", "O", "O", "O", "O", "O", "O", "O", "O", "O", "O", "O", "O", "O", "O", "O", "O", "O", "O", "O", "O", "O", "O", "O", "O", "O", "O", "O", "O", "O", "O", "O", "Al", "Al", "Al", "Al", "Al", "Al", "Al", "Al", "Al", "Al", "Sc", "Sc", "Sc", "La", "La", "La", "La", "La", "La", "La", "La", "La", "La", "La", "La", "La"], "cell": [[5.567, 0.0, 0.0], [0.0, 5.567, 0.0], [0.036501, 0.16166, 47.467309]], "positions": [[1.475233, 1.601769, 47.467263], [1.438701, 1.440216, 8.257685], [1.438669, 1.440323, 16.515416], [4.126848, 1.438829, 8.257746], [4.126816, 1.438936, 16.515477], [1.47662, 4.289938, 47.467294], [1.440088, 4.128385, 8.257716], [1.440056, 4.128492, 16.515447], [4.128235, 4.126997, 8.257778], [4.128203, 4.127104, 16.515509], [5.567036, 5.567099, 2.137028], [5.567004, 5.567206, 10.394759], [5.566972, 5.567313, 18.65249], [2.783424, 2.783574, 2.103875], [2.783392, 2.783681, 10.361606], [2.78336, 2.783788, 18.619337], [1.391297, 1.391119, 4.128897], [1.391265, 1.391226, 12.386628], [1.391233, 1.391333, 20.644359], [4.175928, 1.391379, 4.128858], [4.175896, 1.391486, 12.386589], [4.175864, 1.391593, 20.64432], [1.39104, 4.175727, 4.128873], [1.391008, 4.175834, 12.386604], [1.390976, 4.175941, 20.644335], [4.175671, 4.175987, 4.128834], [4.175639, 4.176094, 12.386565], [4.175607, 4.176201, 20.644296], [5.566933, 5.567008, 6.120703], [5.566901, 5.567115, 14.378434], [2.783544, 2.783533, 6.153857], [2.783512, 2.78364, 14.411588], [2.78348, 2.783747, 22.669319], [-0.0, 0.0, -0.0], [5.566968, 5.567107, 8.257731], [5.566936, 5.567214, 16.515462], [2.783468, 2.783607, 8.257731], [2.783436, 2.783714, 16.515462], [5.566984, 5.567053, 4.128866], [5.566952, 5.56716, 12.386597], [5.56692, 5.567267, 20.644328], [2.783484, 2.783553, 4.128866], [2.783452, 2.78366, 12.386597], [2.78342, 2.783767, 20.644328], [2.7835, 5.567065, 2.11054], [2.783468, 5.567172, 10.368271], [2.783436, 5.567279, 18.626002], [5.566963, 2.783569, 2.110525], [5.566931, 2.783676, 10.368256], [5.566899, 2.783783, 18.625987], [2.783469, 5.567042, 6.147192], [2.783437, 5.567149, 14.404923], [5.567005, 2.783537, 6.147206], [5.566973, 2.783644, 14.404937], [5.566941, 2.783751, 22.662668], [1.429105, 1.35809, 24.380154], [1.440363, 1.407741, 31.998169], [1.451621, 1.457392, 39.616184], [4.224831, 1.437417, 24.809323], [4.236089, 1.487068, 32.427338], [4.247347, 1.536719, 40.045353], [4.222104, 1.42471, 0.196059], [1.347623, 4.154997, 24.417206], [1.358881, 4.204648, 32.035221], [1.370139, 4.254299, 39.653236], [4.143348, 4.234324, 24.846375], [4.154606, 4.283975, 32.46439], [4.165864, 4.333626, 40.082405], [4.140621, 4.221617, 0.233111], [0.319584, 5.647208, 26.490824], [0.330842, 0.129859, 34.108839], [0.3421, 0.17951, 41.726854], [2.480321, 2.791384, 26.412343], [2.491579, 2.841035, 34.030358], [2.502837, 2.890686, 41.648373], [1.120785, 1.587178, 28.639887], [1.132043, 1.636829, 36.257902], [1.143301, 1.68648, 43.875917], [4.032905, 1.15222, 28.221487], [4.044163, 1.201871, 35.839502], [4.055421, 1.251522, 43.457517], [1.550806, 4.489844, 28.623057], [1.562064, 4.539495, 36.241072], [1.573322, 4.589146, 43.859087], [4.462926, 4.054886, 28.204656], [4.474184, 4.104537, 35.822671], [4.485442, 4.154188, 43.440686], [5.25287, 5.512205, 22.735704], [5.264128, 5.561856, 30.353719], [5.275386, 5.611507, 37.971734], [5.286644, 5.661158, 45.589749], [3.103391, 2.850681, 30.4322], [3.114649, 2.900332, 38.050215], [3.125907, 2.949983, 45.66823], [5.569727, 5.579707, 24.613264], [5.580985, 5.629358, 32.231279], [5.592243, 5.679009, 39.849294], [2.786227, 2.796207, 24.613264], [2.797485, 2.845858, 32.231279], [2.808743, 2.895509, 39.849294], [2.7835, 2.7835, -0.0], [5.575356, 5.604532, 28.422272], [5.586614, 5.654183, 36.040287], [5.597872, 5.703834, 43.658302], [2.791856, 2.821032, 28.422272], [2.803114, 2.870683, 36.040287], [2.814372, 2.920334, 43.658302], [2.782558, 5.558622, 26.469553], [2.793816, 5.608273, 34.087568], [2.805074, 5.657924, 41.705583], [5.577114, 2.746144, 26.469949], [5.588372, 2.795795, 34.087964], [0.03263, 2.845446, 41.705979], [2.789896, 5.600791, 22.756975], [2.801154, 5.650442, 30.37499], [2.812412, 0.133093, 37.993005], [2.82367, 0.182744, 45.61102], [5.573598, 2.89592, 30.374595], [5.584856, 2.945571, 37.99261], [5.596114, 2.995222, 45.610625]]}, "structure_after_relaxing_A": {"symbols": ["O", "O", "O", "O", "O", "O", "O", "O", "O", "O", "O", "O", "O", "O", "O", "O", "O", "O", "O", "O", "O", "O", "O", "O", "O", "O", "O", "O", "O", "O", "O", "O", "O", "Zr", "Zr", "Zr", "Ti", "Ti", "Ti", "Ti", "Ti", "Ti", "Ti", "Ti", "Ba", "Ba", "Ba", "Ba", "Ba", "Ba", "Ba", "Ba", "Ba", "Ba", "Ba", "O", "O", "O", "O", "O", "O", "O", "O", "O", "O", "O", "O", "O", "O", "O", "O", "O", "O", "O", "O", "O", "O", "O", "O", "O", "O", "O", "O", "O", "O", "O", "O", "O", "O", "O", "O", "O", "O", "O", "Al", "Al", "Al", "Al", "Al", "Al", "Al", "Al", "Al", "Al", "Sc", "Sc", "Sc", "La", "La", "La", "La", "La", "La", "La", "La", "La", "La", "La", "La", "La"], "cell": [[5.567, 0.0, 0.0], [0.0, 5.567, 0.0], [0.036501, 0.16166, 47.467309]], "positions": [[1.574785, 1.537947, 47.330672], [1.438701, 1.440216, 8.257685], [1.444662, 1.441308, 16.514024], [4.126848, 1.438829, 8.257746], [4.127769, 1.449622, 16.530604], [1.428385, 4.199379, 47.343994], [1.440088, 4.128385, 8.257716], [1.437488, 4.120874, 16.517319], [4.128235, 4.126997, 8.257778], [4.12059, 4.126843, 16.533396], [5.626473, 5.569454, 2.185701], [5.567004, 5.567206, 10.394759], [5.585394, 5.575047, 18.663534], [2.726776, 2.775733, 2.153813], [2.783392, 2.783681, 10.361606], [2.754181, 2.781236, 18.703191], [1.383193, 1.395465, 4.176599], [1.391265, 1.391226, 12.386628], [1.411196, 1.359798, 20.769769], [4.174125, 1.386575, 4.138629], [4.175896, 1.391486, 12.386589], [4.149543, 1.367018, 20.68541], [1.393916, 4.183577, 4.17299], [1.391008, 4.175834, 12.386604], [1.415379, 4.218705, 20.756173], [4.180706, 4.175571, 4.135922], [4.175639, 4.176094, 12.386565], [4.165004, 4.193353, 20.662694], [5.558905, 5.566643, 6.13648], [5.566901, 5.567115, 14.378434], [2.788996, 2.78398, 6.194329], [2.783512, 2.78364, 14.411588], [2.862264, 2.826134, 22.651298], [-0.007912, -5.6e-05, 0.112198], [5.566968, 5.567107, 8.257731], [5.56656, 5.568455, 16.560387], [2.783468, 2.783607, 8.257731], [2.779482, 2.784001, 16.446743], [5.574382, 5.569994, 4.181241], [5.566952, 5.56716, 12.386597], [5.566315, 5.564771, 20.751491], [2.773581, 2.78508, 4.110785], [2.783452, 2.78366, 12.386597], [2.802238, 2.782844, 20.663318], [2.796042, 5.571599, 2.159671], [2.783468, 5.567172, 10.368271], [2.783653, 5.568525, 18.663083], [5.556935, 2.789608, 2.160516], [5.566931, 2.783676, 10.368256], [5.566244, 2.786015, 18.663201], [2.78507, 5.567652, 6.168655], [2.783437, 5.567149, 14.404923], [5.563852, 2.784383, 6.168762], [5.566973, 2.783644, 14.404937], [5.576317, 2.781374, 22.692195], [1.498951, 1.296817, 24.440429], [1.440363, 1.407741, 31.998169], [1.45208, 1.45385, 39.616293], [4.202135, 1.400331, 24.695271], [4.236089, 1.487068, 32.427338], [4.249275, 1.535728, 40.031319], [4.211007, 1.530553, 0.095329], [1.411773, 4.20441, 24.498806], [1.358881, 4.204648, 32.035221], [1.36828, 4.252228, 39.656308], [4.145399, 4.240132, 24.71356], [4.154606, 4.283975, 32.46439], [4.164974, 4.333115, 40.071864], [4.037866, 4.200086, 0.116003], [0.242323, 5.663344, 26.478831], [0.330842, 0.129859, 34.108839], [0.326103, 0.178939, 41.707429], [2.554373, 2.776952, 26.381473], [2.491579, 2.841035, 34.030358], [2.513618, 2.884079, 41.632791], [1.092163, 1.608457, 28.59384], [1.132043, 1.636829, 36.257902], [1.111759, 1.71502, 43.834221], [3.996614, 1.113692, 28.245836], [4.044163, 1.201871, 35.839502], [4.030936, 1.216516, 43.458148], [1.570635, 4.508799, 28.576137], [1.562064, 4.539495, 36.241072], [1.619045, 4.624275, 43.807495], [4.500798, 4.01061, 28.198311], [4.474184, 4.104537, 35.822671], [4.520791, 4.1178, 43.434709], [5.43001, 5.558888, 22.660673], [5.27766, 5.552654, 30.346232], [5.275386, 5.611507, 37.971734], [5.354694, 5.647358, 45.491748], [3.091952, 2.854818, 30.422807], [3.114649, 2.900332, 38.050215], [3.082349, 2.941201, 45.635248], [5.603612, 5.567293, 24.611685], [5.580985, 5.629358, 32.231279], [5.588386, 5.677308, 39.834348], [2.775589, 2.783039, 24.550338], [2.797485, 2.845858, 32.231279], [2.81303, 2.892125, 39.840236], [2.810882, 2.783994, 0.058653], [5.564615, 5.600987, 28.405417], [5.586614, 5.654183, 36.040287], [5.608836, 5.695795, 43.595047], [2.798466, 2.815684, 28.397936], [2.803114, 2.870683, 36.040287], [2.813814, 2.912577, 43.641523], [2.774681, 5.558215, 26.421219], [2.793816, 5.608273, 34.087568], [2.802708, 5.651654, 41.682587], [5.585841, 2.738442, 26.425786], [5.588372, 2.795795, 34.087964], [0.041773, 2.840292, 41.678744], [2.802246, 5.550242, 22.759457], [2.799547, 5.650143, 30.357285], [2.812412, 0.133093, 37.993005], [2.84135, 0.166594, 45.587797], [5.572411, 2.898177, 30.356692], [5.584856, 2.945571, 37.99261], [5.574088, 2.977421, 45.584867]]}}, "run_times": ["r²SCAN relaxation of a strained layer in the DFT code, 4 runs (20 atoms): 36 to 73 s each on 16 vCPUs (AMD EPYC, Intel Xeon).", "r²SCAN bands and permittivity of a strained layer in the DFT code, 2 runs (20 atoms): 204 to 349 s each on 16 vCPUs (Intel Xeon).", "r²SCAN, HSE06, dielectric-dependent hybrid and spin–orbit levels of a strained layer in the DFT code, 2 runs (20 atoms): 165 to 282 s each on 16 vCPUs (AMD EPYC, Intel Xeon).", "r²SCAN relaxation of the superlattice (120 atoms): 275 s on 16 vCPUs (Intel Xeon)."]}